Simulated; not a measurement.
{"formula": "PbSnTe2", "space_group": "P4/mmm", "property": "a calculation that gave no result", "of": {"calculation": "a search for hops corrected by DFT", "settings": {"ion": "Te", "by": "interstitial", "charge": 0, "directions": 1}}, "method": {"name": "a search for hops corrected by DFT, for the crystal as relaxed in r²SCAN+rVV10", "program": "UPET 0.3.1, and the DFT code"}, "notes": ["The remaining notes are on the crystal's structure and ground state.", "Without spin–orbit coupling, the gap in r²SCAN+rVV10 of a compound of Pb, Bi or Po can be far wider than the real one, as it is in PbTe and Bi₂Te₃.", "With spin–orbit coupling a gap in r²SCAN+rVV10 is usually too narrow, so it needn't be nearer the real one than the gap without."], "structure": {"cell": {"a": 4.537, "c": 6.414}, "sites": [["Pb", "1a", 0, 0, 0], ["Sn", "1d", 0.5, 0.5, 0.5], ["Te", "1b", 0, 0, 0.5], ["Te", "1c", 0.5, 0.5, 0]], "relaxed_in": "r²SCAN+rVV10", "starting_structure": "an ordered model of a disordered alloy, made by putting other elements into a structure from the Materials Project or the Crystallography Open Database and relaxing it with the learned potential PET-OMat"}, "ground_state": {"method": "r²SCAN+rVV10", "program": "dft", "energy_above_hull_meV_per_atom": 8, "magnetic_order": "none"}, "notes_on_the_results": {"notes": ["No barrier is given for interstitial Te in a neutral cell, since DFT didn't settle the saddle in 10 steps from the learned potential's structure. The search ran in the learned potential PET-MAD, in a supercell of 64 atoms that repeats every 12.8 Å, with the crystal's lattice held. The supercell is neutral, but its interstitial may pass charge to the crystal's bands, and a real one may be charged. In PET-MAD the perfect supercell is slightly unstable: relaxed from small random shifts, its atoms end up to 0.08 Å from their sites, and its energy falls by 0.5 meV per atom, or 0.03 eV in all. The hops are those of the distorted supercell, with one of each kind standing for the rest. As the potential relaxes it in this supercell, without DFT, the interstitial can rest in several forms. Form A is at (0.00, 0.50, 0.46), with 2 Sn at 2.85 Å and 4 Pb at 3.68 to 4.14 Å. Form B, which is 0.10 eV higher, is a pair of Te atoms 2.66 Å apart that share one Te2 site. In r²SCAN+rVV10, form B is the lowest, and form A is 0.50 eV higher. Energies are counted from the interstitial's lowest form, and the potential's values, in the same supercell, are in brackets. Those values, all of the potential's other figures below and the lengths of the hops come from structures that the potential relaxed and DFT didn't. The potential's figures are counted from its own lowest form, which it puts 0.10 eV below the one that is lowest in r²SCAN+rVV10. The interstitial's hops calculated in r²SCAN+rVV10 are one from form B to form A, in which 2 atoms move together, by 2.39 and 1.34 Å, with its saddle at 0.43 eV (0.22); one from form A to form A, in which 2 atoms move together, by 2.33 and 2.24 Å, at 0.50 eV (0.08). DFT's steps broke off before they had settled the saddle at 0.43 eV, so that energy is only the last step's, and is no result. The potential's own energies, on structures that it relaxed and DFT didn't, give 0.08 eV in this supercell. Taken as they stand, DFT's give a path in all three directions at 0.50 eV. That figure comes from a run that broke down, so it is no result. As the potential relaxes it, form A has equivalent places 0.6 Å apart, which the search counts as one. No saddle was sought for the step between them, so if the path needs that step, the barrier may be higher. For such a defect a potential can be much farther from DFT than for a simple ion in a salt. In the supercell the potential has 0.08 eV for the saddle that limits its own easiest path, and on the same structures, with no atom moved, a second potential, PET-OMat, has 0.05 eV."]}, "run_times": {"this_calculation": ["The learned potential PET-MAD, relaxations and nudged elastic bands for an interstitial's hops, then single points of the smaller cell in PET-OMat (65 atoms, at least 5 paths, minima and saddles relaxed again with 321 atoms): 5.6 min on 16 vCPUs (Intel Xeon).", "The learned potential PET-MAD, finite-difference Hessian to precondition DFT's steps, 4 runs (65 atoms): 37 to 42 s each on 4 vCPUs (AMD EPYC), summing to 2.7 min.", "r²SCAN+rVV10 single point, 21 runs (65 atoms, 4 k-points, spin-polarised): 47 s to 2.8 min each on 16 vCPUs, summing to 23 min.", "Together these used 7.8 vCPU-hours."]}}